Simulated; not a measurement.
{"formula": "MnNbCl6", "space_group": "C2/c", "property": "band gap", "method": {"name": "HSE06, without phonons or spin–orbit coupling", "program": "dft", "known_error": "In our tests on 44 magnetic insulators of 3d metals, HSE06 missed the measured gap, mostly an edge of absorption, by 0.7 eV on average, and was usually too wide."}, "notes": ["The least direct gap is taken within one spin.", "HSE06's band edges were sought on its k-mesh, at points where the ground state's bands lie at or near their edges, and where its own levels pointed to a narrower gap. So a place that symmetry doesn't fix is usually taken from those bands, and is only rough.", "HSE06 can hold up moments and open a false gap in a compound that is really a metal, as many with one d electron or a mixed valence are.", "An atomic sphere holds only a third to three quarters of a 4d or 5d ion's spin.", "Coordinates of k are in the reciprocal axes of the conventional cell.", "The remaining notes are on the crystal's structure and ground state.", "r²SCAN+U+rVV10 can choose the wrong magnetic order, or give one to a crystal that really has none."], "structure": {"cell": {"a": 6.21, "b": 11.044, "c": 11.578, "beta": 90.46}, "sites": [["Mn", "4e", 0, 0.0093, 0.25], ["Nb", "4e", 0, 0.3305, 0.25], ["Cl", "8f", 0.1512, 0.1747, 0.1276], ["Cl", "8f", 0.1698, 0.488, 0.1296], ["Cl", "8f", 0.1871, 0.1596, 0.6291]], "relaxed_in": "r²SCAN+U+rVV10 (U = 1.7 eV on Mn)", "starting_structure": "a calculated one, made by putting other elements into a structure from the Materials Project or the Crystallography Open Database and relaxing it with the learned potential PET-OMat"}, "values": {"band_gap_eV": 1.58, "gap_type": "indirect", "valence_top_at": "near k = (0, 0.59, 0)", "conduction_bottom_at": "zone-boundary point k = (0.5, 0.5, 0)", "least_direct_gap_eV": 1.64, "least_direct_gap_at": "near k = (0.59, 0.02, −0.28)", "sizes_of_the_largest_moments_within_atomic_spheres_μB": {"Mn": 4.45, "Nb": 0.62}}, "ground_state": {"method": "r²SCAN+U+rVV10", "program": "dft", "energy_above_hull_meV_per_atom": 41, "band_gap_eV": 0.43, "magnetic_order": "ferrimagnetic"}, "notes_on_the_results": {"notes": ["Both edges belong to the minority spin.", "The remaining notes are on the crystal's structure and ground state.", "The crystal's relaxation began in space group P-31c with 16 atoms in the primitive cell, and didn't keep that symmetry."]}, "run_times": {"this_property": ["HSE06 single point with band energies (16 atoms, 24 k-points, bands at 10 k-points, spin-polarised): 2.0 min on 16 vCPUs (Intel Xeon)."]}}